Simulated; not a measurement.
{"formula": "Nb12AlSn3", "space_group": "Pmmm", "property": "plasma frequency and Fermi velocity", "method": {"name": "r²SCAN", "program": "The DFT code and BoltzTraP2 26.3.1", "known_error": "In our tests on 28 metals, its plasma frequencies missed the measured ones by 13% in the median and were mostly too high, most of all in the magnets Fe and FeSn, at 1.7 and 2.6 times the measured."}, "notes": ["BoltzTraP2 interpolated the bands from 6084 irreducible k-points. The sums over the Fermi surface are at 300 K, without spin–orbit coupling. The plasma frequency is Drude's, unscreened. All electrons are taken to have one mean free path λ, which isn't calculated. Correlations that make electrons heavier are left out."], "values": {"plasma_frequency_eV": 2.94, "rms_fermi_velocity_1e5_m_per_s": 2.09, "resistivity_times_mean_free_path_1e-16_ohm_m2": 13.1, "lowest_plasma_frequency_eV": 2.86, "highest_plasma_frequency_eV": 3.01, "resistivity_times_mean_free_path_along_best_axis_1e-16_ohm_m2": 12.8, "resistivity_times_mean_free_path_along_worst_axis_1e-16_ohm_m2": 13.5}, "structure": {"cell": {"a": 5.266, "b": 5.277, "c": 10.566}, "sites": [["Nb", "2i", 0.2625, 0, 0], ["Nb", "2j", 0.246, 0, 0.5], ["Nb", "2r", 0, 0.5, 0.1199], ["Nb", "2r", 0, 0.5, 0.3737], ["Nb", "4v", 0.5, 0.2562, 0.2431], ["Al", "1f", 0.5, 0.5, 0], ["Sn", "1h", 0.5, 0.5, 0.5], ["Sn", "2q", 0, 0, 0.2495]], "relaxed_in": "r²SCAN", "starting_structure": "a calculated one from the Alexandria database"}, "ground_state": {"method": "r²SCAN", "program": "dft", "energy_above_hull_meV_per_atom": 11, "magnetic_order": "none"}, "notes_on_the_results": {"notes": ["The plasma frequency is 3.01 eV along a, 2.96 along b and 2.86 along c, with a root mean square of 2.94. On their own k-mesh, these sums have 1.39 states per eV and atom at the Fermi level.", "The resistivity times λ is 12.8 × 10⁻¹⁶ Ω m² along a, 13.2 along b and 13.5 along c, with a harmonic mean of 13.1."]}, "run_times": {"this_property": ["r²SCAN single point with band energies, 18 runs (16 atoms, 144 k-points): from 12 s (bands at 60 k-points) to 64 s (bands at 1,014 k-points) on 16 vCPUs (AMD EPYC), summing to 12 min.", "BoltzTraP2, band interpolation and Boltzmann transport, 5 runs (16 atoms): from 4 s (15 bands, 60 irreducible k-points) to 32 s (16 bands, 2,197 irreducible k-points) on 4 vCPUs (AMD EPYC), summing to 52 s.", "BoltzTraP2, band interpolation and Boltzmann transport (16 atoms, 16 bands, 6,084 irreducible k-points): 3.2 min on 32 vCPUs (AMD EPYC).", "Together these used 5.1 vCPU-hours."]}}